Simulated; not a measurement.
{"material": "amorphous SiO₂/largely crystalline HfO₂ with an oxide layer of 50% Dy and 50% Pa", "family": "dipole layers between amorphous silica and largely crystalline hafnia", "design": {"dopant": "Dy", "codopant": "Pa", "share": 50}, "added_cations_1e14_per_cm2": {"Dy": 3.63, "Pa": 3.63}, "method": "Learned potentials made this structure. NEP89 quenched the two films, and PET-MAD relaxed them, and then, with every mass set to 25 u, melted the middle of the stack at 5000 K, held it at 3200 K for 4.5 ps, cooled it to 1400 K in 9 ps and then to 100 K, and relaxed it. r²SCAN in our DFT code at 500 eV (PAW, Γ point, dipole correction) then relaxed it for up to 12 steps, towards 0.12 eV/Å. Atoms tagged 0 stayed where the potentials put them, and those tagged 2 moved as one body. The undoped stacks' and crystalline oxides' values were calculated beforehand in our DFT code, with the same PAW files. A threshold shift is the vacuum step of a blank, which is the same stack with a layer of HfO₂, less this stack's. The learned potential is poor for open 4f shells, so it melted Y in place of Dy, and only the DFT relaxation tells the two apart. There Dy is trivalent, with its 4f electrons held in the core, so their levels are left out of the gap.", "check_against_measurements": "This method missed its check: for six elements, differences between mean shifts were 0.32 V off, where 0.25 was allowed and predicting no change gives 0.44. That supports a large change's direction, and not its size. The other quantities are unchecked. Measured with Dy alone, in other stacks: about −0.25 V from a 1 nm cap, of which an unknown share reached the interface (Van Elshocht et al., Journal of Vacuum Science and Technology B 27, 209, 2009). No measured shift was compared for Pa.", "limits": "There is no silicon channel, gate metal or fixed charge, and the layer was put at the interface by hand. The potentials have no explicit long-range electrostatics. PET-MAD's energies favour large dipoles more than r²SCAN's do, so it probably exaggerates differences between layers. The slab's free faces can set its gap. The melt's height is fixed by an assumed volume for each oxide, which the added thickness mostly repeats.", "note": "This is one small glass. Its step scatters from glass to glass by 0.6 to 1.2 V, depending on the layer, so only the mean of many is a prediction. A state's shares are as our DFT code divides it among the atoms, and another division would give other shares.", "caution": "Some of these results are doubtful; see the notes after them.", "zero_of_the_shifts": "The blank only adds HfO₂ to HfO₂, which should shift nothing, yet its vacuum step lies 0.26 ± 0.05 V from that of the stack with no layer, for an unknown cause. So the zero of these shifts is unsure by about that much, and those from the blank were mostly more negative than the measured ones. This layer's mean shift is negative from the blank and positive from the stack with no layer, so the calculation doesn't show which way it moves a threshold.", "threshold_shift_of_all_cells_V": {"mean": -0.192, "standard_error": 0.068, "cells": 128, "mean_from_the_stack_with_no_layer": 0.073}, "r2SCAN": {"vacuum_step_hafnia_less_silica_eV": -2.243, "slab_gap_eV": 2.799, "highest_filled_state_shares": {"O": 0.94, "Si": 0.03, "Hf": 0.01, "Dy": 0.01, "Pa": 0.01}, "lowest_empty_state_shares": {"O": 0.12, "Si": 0.0, "Hf": 0.02, "Dy": 0.0, "Pa": 0.87}, "threshold_shift_V": 0.541, "largest_force_left_eV_per_angstrom": 0.089, "dopants": {"Dy": {"effective_coordination_number": 5.74, "oxygen_bond_angstrom": 2.267, "share_of_its_oxygens_on_Si": 0.28, "share_of_its_oxygens_on_Hf": 0.61}, "Pa": {"effective_coordination_number": 5.21, "oxygen_bond_angstrom": 2.182, "share_of_its_oxygens_on_Si": 0.21, "share_of_its_oxygens_on_Hf": 0.67}}, "Si_O_Si_bridges": 41, "oxygens_on_one_Si": 14, "O_O_bonds": 0}, "structure_from_the_learned_potentials": {"cell_angstrom": [10.5, 10.5, 29.0], "elements": "O O O O O Si Si Si Si O Si Si O O O O O O O O Si Si O O Si Si O O O O Si O O Si Si O O Si O O Si Si Si Si O Si O O O O O O Si Si O O O Si O O O O O Si O O O O O Si O O Hf O Hf Hf Hf Hf O O O O O O O O O O O Hf O O O O O O O O O O O O O O Hf Hf Hf O O O O O Hf Hf Hf O O O O O Hf Hf Hf Hf Hf Hf O Hf O Hf Hf O O O O O Hf Hf O O Hf O O O Dy O O O Pa O O Pa O O O Dy O Dy O Dy O O Pa Pa O O O O", "tags": "011010011110010011100101011000111100001111111011100001110000000000111001221111211121211221222121121212211212212121211212122122221122111121222112111111111111111111111111", "positions_angstrom": [[1.5, 6.109, 8.372], [10.263, 0.816, 11.961], [0.338, 8.303, 12.662], [9.453, 1.032, 5.046], [8.199, 7.461, 13.943], [4.208, 8.184, 6.051], [9.647, 2.476, 5.84], [6.859, 8.307, 14.397], [9.987, 7.827, 11.357], [3.751, 9.414, 10.652], [7.372, 3.938, 9.31], [3.072, 6.487, 8.239], [7.533, 4.379, 7.742], [9.748, 6.13, 11.608], [8.498, 3.562, 5.427], [2.8, 2.696, 7.365], [2.161, 1.714, 9.602], [0.666, 3.884, 10.528], [2.185, 5.928, 11.641], [9.347, 2.106, 7.404], [7.524, 4.675, 6.156], [9.873, 4.83, 10.497], [7.769, 8.031, 7.484], [3.134, 10.425, 16.31], [6.704, 9.218, 7.514], [0.118, 6.816, 8.674], [7.272, 5.044, 12.864], [3.265, 4.152, 5.28], [8.193, 6.123, 5.771], [9.105, 8.671, 5.244], [2.071, 3.023, 10.597], [2.21, 2.495, 12.095], [7.746, 1.01, 11.61], [6.507, 1.824, 10.967], [9.963, 10.041, 5.557], [0.976, 9.902, 5.038], [5.645, 8.907, 6.329], [2.952, 1.328, 8.229], [5.37, 0.666, 10.91], [9.256, 0.481, 9.529], [6.171, 4.661, 11.789], [3.515, 5.498, 10.889], [9.058, 0.199, 11.11], [4.447, 0.822, 15.92], [9.647, 5.63, 9.118], [2.338, 2.895, 5.808], [8.871, 9.05, 11.326], [3.755, 6.574, 9.696], [6.461, 4.97, 10.17], [3.351, 7.867, 7.404], [0.69, 3.065, 5.676], [9.98, 10.101, 7.179], [4.397, 5.188, 5.919], [4.819, 10.174, 9.703], [5.901, 9.211, 8.956], [3.289, 4.021, 10.205], [5.934, 4.643, 5.716], [2.359, 10.478, 5.653], [3.961, 5.355, 7.487], [3.424, 9.337, 5.231], [2.252, 0.192, 7.285], [2.692, 1.472, 5.058], [4.458, 0.77, 8.493], [8.807, 7.499, 6.377], [10.143, 7.243, 7.241], [4.354, 6.725, 5.304], [0.178, 7.896, 9.879], [8.652, 3.788, 10.36], [6.784, 2.413, 9.455], [9.003, 0.622, 7.961], [7.481, 0.161, 7.531], [2.527, 5.602, 15.202], [3.907, 4.975, 23.534], [5.057, 3.224, 23.958], [8.46, 8.695, 19.823], [0.006, 1.43, 19.369], [1.926, 8.548, 19.601], [0.859, 1.756, 13.327], [10.306, 3.234, 23.962], [0.289, 3.801, 13.853], [5.693, 0.075, 16.69], [0.048, 6.9, 14.794], [2.614, 3.232, 23.909], [2.18, 0.129, 13.38], [5.377, 4.976, 22.144], [10.124, 0.476, 14.741], [1.77, 6.684, 20.327], [5.376, 8.477, 22.142], [10.303, 10.233, 23.957], [5.426, 9.778, 18.544], [7.861, 10.231, 23.908], [7.903, 8.481, 21.95], [5.378, 1.479, 22.14], [4.888, 5.358, 17.224], [2.612, 10.229, 23.905], [4.444, 2.375, 16.468], [1.238, 2.943, 20.297], [2.656, 1.484, 21.95], [7.262, 1.902, 17.848], [2.654, 8.483, 21.945], [5.058, 1.425, 19.143], [5.054, 10.228, 23.955], [5.051, 6.726, 23.957], [1.808, 1.317, 18.236], [7.376, 1.536, 19.833], [1.242, 10.234, 22.432], [3.088, 1.425, 19.779], [7.905, 4.98, 21.953], [10.302, 6.73, 23.958], [2.088, 7.693, 17.768], [7.86, 6.734, 23.908], [7.592, 6.764, 19.938], [6.495, 3.228, 22.433], [9.77, 8.776, 14.443], [1.245, 3.234, 22.434], [3.557, 3.528, 19.389], [6.572, 10.149, 20.329], [7.906, 1.483, 21.952], [4.84, 7.978, 18.062], [7.864, 3.231, 23.909], [1.771, 4.774, 19.552], [3.904, 8.477, 23.531], [9.155, 8.48, 23.536], [8.362, 4.778, 19.803], [6.491, 6.727, 22.433], [9.158, 4.98, 23.537], [2.61, 6.732, 23.901], [3.91, 1.477, 23.533], [1.799, 4.765, 17.629], [1.335, 4.083, 15.667], [6.493, 10.229, 22.432], [0.126, 8.483, 22.146], [3.547, 9.883, 19.486], [6.61, 3.367, 20.323], [8.708, 7.029, 16.885], [5.969, 3.024, 11.881], [9.158, 1.483, 23.537], [1.153, 0.422, 16.357], [0.128, 1.486, 22.146], [2.656, 4.978, 21.948], [1.24, 6.732, 22.429], [9.949, 1.137, 17.398], [10.085, 4.808, 16.23], [0.126, 4.982, 22.144], [3.816, 7.225, 16.211], [10.213, 5.297, 19.211], [1.232, 10.433, 20.33], [9.019, 0.184, 19.851], [5.313, 3.531, 18.052], [7.272, 4.71, 18.156], [1.624, 2.1, 15.344], [8.137, 1.118, 16.006], [3.36, 8.17, 14.163], [5.903, 8.869, 13.213], [9.072, 2.804, 19.756], [6.682, 6.828, 17.648], [6.014, 7.531, 15.543], [8.956, 5.162, 14.187], [7.348, 8.967, 18.235], [1.863, 6.777, 13.471], [10.336, 8.303, 19.121], [4.785, 0.77, 14.344], [0.109, 6.78, 17.224], [3.999, 9.853, 12.895], [4.74, 5.43, 11.969], [8.128, 2.789, 15.116], [0.304, 9.03, 16.187], [7.82, 9.597, 14.977]]}, "structure_after_r2SCAN": {"cell_angstrom": [10.5, 10.5, 29.0], "elements": "O O O O O Si Si Si Si O Si Si O O O O O O O O Si Si O O Si Si O O O O Si O O Si Si O O Si O O Si Si Si Si O Si O O O O O O Si Si O O O Si O O O O O Si O O O O O Si O O Hf O Hf Hf Hf Hf O O O O O O O O O O O Hf O O O O O O O O O O O O O O Hf Hf Hf O O O O O Hf Hf Hf O O O O O Hf Hf Hf Hf Hf Hf O Hf O Hf Hf O O O O O Hf Hf O O Hf O O O Dy O O O Pa O O Pa O O O Dy O Dy O Dy O O Pa Pa O O O O", "tags": "011010011110010011100101011000111100001111111011100001110000000000111001221111211121211221222121121212211212212121211212122122221122111121222112111111111111111111111111", "positions_angstrom": [[1.5, 6.109, 8.372], [10.26, 0.727, 11.895], [0.287, 8.222, 12.624], [9.453, 1.032, 5.046], [8.149, 7.325, 13.832], [4.208, 8.184, 6.051], [9.647, 2.476, 5.84], [6.816, 8.169, 14.287], [9.923, 7.765, 11.32], [3.696, 9.399, 10.576], [7.349, 3.892, 9.291], [3.072, 6.487, 8.239], [7.533, 4.379, 7.742], [9.723, 6.07, 11.574], [8.498, 3.562, 5.427], [2.8, 2.696, 7.365], [2.138, 1.675, 9.588], [0.651, 3.815, 10.518], [2.138, 5.891, 11.511], [9.347, 2.106, 7.404], [7.524, 4.675, 6.156], [9.867, 4.774, 10.454], [7.769, 8.031, 7.484], [3.165, 10.291, 16.184], [6.704, 9.218, 7.514], [0.109, 6.791, 8.661], [7.217, 4.942, 12.846], [3.265, 4.152, 5.28], [8.193, 6.123, 5.771], [9.105, 8.671, 5.244], [2.066, 2.984, 10.567], [2.238, 2.434, 12.064], [7.735, 0.974, 11.602], [6.481, 1.766, 10.948], [9.963, 10.041, 5.557], [0.976, 9.902, 5.038], [5.645, 8.907, 6.329], [2.952, 1.328, 8.229], [5.371, 0.579, 10.903], [9.226, 0.437, 9.521], [6.116, 4.581, 11.77], [3.504, 5.452, 10.833], [9.021, 0.138, 11.084], [4.452, 0.688, 15.733], [9.66, 5.582, 9.082], [2.338, 2.895, 5.808], [8.81, 8.995, 11.325], [3.79, 6.556, 9.682], [6.424, 4.9, 10.163], [3.351, 7.867, 7.404], [0.69, 3.065, 5.676], [9.98, 10.101, 7.179], [4.397, 5.188, 5.919], [4.806, 10.148, 9.662], [5.898, 9.186, 8.951], [3.28, 3.976, 10.158], [5.934, 4.643, 5.716], [2.359, 10.478, 5.653], [3.961, 5.355, 7.487], [3.424, 9.337, 5.231], [2.252, 0.192, 7.285], [2.692, 1.472, 5.058], [4.458, 0.77, 8.493], [8.807, 7.499, 6.377], [10.143, 7.243, 7.241], [4.354, 6.725, 5.304], [0.131, 7.875, 9.866], [8.639, 3.744, 10.321], [6.767, 2.362, 9.444], [9.003, 0.622, 7.961], [7.481, 0.161, 7.531], [2.508, 5.433, 15.045], [3.845, 4.781, 23.309], [4.995, 3.03, 23.734], [8.414, 8.504, 19.611], [-0.042, 1.234, 19.174], [1.918, 8.379, 19.4], [0.879, 1.637, 13.226], [10.245, 3.04, 23.738], [0.282, 3.712, 13.744], [5.718, -0.061, 16.462], [-0.038, 6.727, 14.729], [2.553, 3.038, 23.685], [2.111, -0.001, 13.403], [5.316, 4.781, 21.92], [10.037, 0.353, 14.632], [1.734, 6.504, 20.105], [5.314, 8.283, 21.917], [10.242, 10.039, 23.733], [5.371, 9.627, 18.31], [7.8, 10.037, 23.683], [7.842, 8.287, 21.726], [5.316, 1.284, 21.915], [4.844, 5.188, 17.066], [2.55, 10.034, 23.68], [4.453, 2.242, 16.267], [1.205, 2.742, 20.08], [2.594, 1.29, 21.725], [7.225, 1.772, 17.642], [2.592, 8.288, 21.721], [5.007, 1.26, 18.894], [4.992, 10.033, 23.73], [4.99, 6.531, 23.732], [1.761, 1.124, 18.041], [7.345, 1.339, 19.606], [1.18, 10.04, 22.207], [3.051, 1.253, 19.584], [7.843, 4.786, 21.728], [10.241, 6.536, 23.734], [2.077, 7.58, 17.575], [7.798, 6.54, 23.683], [7.538, 6.579, 19.742], [6.434, 3.034, 22.208], [9.705, 8.633, 14.36], [1.184, 3.04, 22.209], [3.528, 3.35, 19.193], [6.51, 9.97, 20.108], [7.845, 1.289, 21.727], [4.782, 7.816, 17.904], [7.802, 3.037, 23.685], [1.756, 4.593, 19.382], [3.843, 8.282, 23.306], [9.093, 8.286, 23.311], [8.336, 4.593, 19.594], [6.43, 6.533, 22.209], [9.096, 4.786, 23.312], [2.549, 6.538, 23.676], [3.848, 1.283, 23.309], [1.799, 4.698, 17.471], [1.315, 3.938, 15.549], [6.431, 10.035, 22.208], [0.065, 8.288, 21.921], [3.528, 9.73, 19.327], [6.558, 3.164, 20.091], [8.675, 6.92, 16.755], [5.904, 2.947, 11.862], [9.097, 1.289, 23.312], [1.164, 0.247, 16.193], [0.066, 1.292, 21.922], [2.594, 4.783, 21.723], [1.179, 6.537, 22.205], [9.894, 0.924, 17.219], [10.077, 4.635, 16.145], [0.064, 4.787, 21.919], [3.776, 7.022, 16.049], [10.176, 5.128, 19.031], [1.185, 10.247, 20.113], [8.974, -0.014, 19.665], [5.296, 3.37, 17.873], [7.223, 4.543, 17.968], [1.585, 1.969, 15.244], [8.143, 1.01, 15.804], [3.266, 8.01, 14.012], [5.835, 8.749, 13.136], [9.037, 2.62, 19.558], [6.633, 6.662, 17.48], [5.968, 7.376, 15.416], [8.918, 4.992, 14.145], [7.284, 8.799, 18.048], [1.749, 6.604, 13.384], [10.298, 8.098, 18.935], [4.726, 0.638, 14.145], [0.078, 6.628, 17.088], [3.92, 9.689, 12.788], [4.686, 5.355, 11.957], [8.122, 2.736, 14.982], [0.306, 8.874, 16.045], [7.777, 9.451, 14.882]]}, "notes_on_the_results": {"known_limit": "Where our DFT code holds a lanthanide's 4f shell in the core, it uses pslibrary's PAW files with an added f projector. That projector was set by agreement with VASP, so a repeat in VASP isn't wholly independent. "}, "run_times": ["melt and quench of 2 cells with the learned potential PET-MAD, 64 runs (168 atoms): 2,068 to 5,717 s each on 4 vCPUs (AMD EPYC, Intel Xeon).", "r²SCAN relaxation in our DFT code, 128 runs (168 atoms): 324 to 1,745 s each on 16 vCPUs (AMD EPYC, Intel Xeon).", "HSE06 single point in our DFT code, 4 runs (168 atoms): 558 to 1,203 s each on 16 vCPUs (AMD EPYC, Intel Xeon)."]}